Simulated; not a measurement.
{"series": "Core levels after adsorption of the hydrides of group 16 on bare Mo(110)", "what_changes": "the element", "about": "These values are gathered from the members' own records, and the series may have further members that aren't given here. A pair of members is compared in the methods that have both. The methods disagree on it if two put it in opposite orders, each by more than any stated margin, and it's otherwise too close to tell if one is within that margin. Signs are counted likewise. A percentage is null where the mean size is within the margin. Agreement between methods doesn't show that they're right.", "quantities": [{"quantity": "shift of the named atom's line from the free molecule's, in eV", "methods_and_checks": ["Plane-wave PAW DFT in VASP 6.6.1, as the difference of total energies with and without a core hole, corrected on a surface for the hole's periodic images. Each functional takes the same structure, which r²SCAN+rVV10 in our DFT code relaxed, mostly from a learned potential's proposal. Each element's binding energies are tied to one measured line, so the functionals' agreement on their size shows little, and it's their changes between members that test them. The runs have a frozen core, and on our test molecules r²SCAN's 2p shifts of Al, Si, P and S were on average 6 to 7% larger than all-electron PySCF's, by up to 0.6 eV, and some metals' were off by as large a share or more. A small shift whose initial- and final-state parts nearly cancel can be off by a larger one. A member with unlike atoms of an element gives the sort that its note names. Unless the quantity names an element, that atom can be of another element from one member to the next, as the one that binds comes first. Outside metals each face has its own zero, its vacuum level, so a change of binding energy between faces includes that of their potentials, and spectra wouldn't show it as it stands. Members can differ in their site and coverage, and their own records have the known errors."], "members": [{"member": "H2O", "note": "1s of O in H2O, bonded to 2 H, and to Mo of the surface; counted from free H2O's O bonded to 2 H", "r²SCAN": -1.62, "RPBE": -1.91, "PBEsol": -1.61}, {"member": "H2S", "note": "2p3/2 of S in H2S, bonded to 2 H, and to 2 Mo of the surface; counted from free H2S's S bonded to 2 H", "r²SCAN": -1.33, "RPBE": -1.58, "PBEsol": -1.28}, {"member": "H2Se", "note": "3d5/2 of Se in H2Se, bonded to 2 H, and to 2 Mo of the surface; counted from free H2Se's Se bonded to 2 H; its sort is unchecked against measurements", "r²SCAN": -1.6, "RPBE": -1.83, "PBEsol": -1.55}], "agreement": {"margin": 0.1, "all methods": {"on_each_member's_sign": {"agree": 3, "disagree": 0}, "on_each_pair's_order": {"agree": 2, "disagree": 0, "too_close_to_tell": 1}}, "RPBE against r²SCAN": {"on_each_member's_sign": {"agree": 3, "disagree": 0}, "on_each_pair's_order": {"agree": 2, "disagree": 0, "too_close_to_tell": 1}, "mean_difference": -0.257, "mean_absolute_difference_as_percent_of_the_mean_size": 16.9, "mean_absolute_difference_in_changes_between_members_as_percent_of_their_mean_size": 20.7}, "PBEsol against r²SCAN": {"on_each_member's_sign": {"agree": 3, "disagree": 0}, "on_each_pair's_order": {"agree": 2, "disagree": 0, "too_close_to_tell": 1}, "mean_difference": 0.0367, "mean_absolute_difference_as_percent_of_the_mean_size": 2.4, "mean_absolute_difference_in_changes_between_members_as_percent_of_their_mean_size": 13.8}}}, {"quantity": "shift from the substrate's own line, of a surface atom that the species has changed, in eV", "methods_and_checks": ["Plane-wave PAW DFT in VASP 6.6.1, as the difference of total energies with and without a core hole, corrected on a surface for the hole's periodic images. Each functional takes the same structure, which r²SCAN+rVV10 in our DFT code relaxed, mostly from a learned potential's proposal. Each element's binding energies are tied to one measured line, so the functionals' agreement on their size shows little, and it's their changes between members that test them. The runs have a frozen core, and on our test molecules r²SCAN's 2p shifts of Al, Si, P and S were on average 6 to 7% larger than all-electron PySCF's, by up to 0.6 eV, and some metals' were off by as large a share or more. A small shift whose initial- and final-state parts nearly cancel can be off by a larger one. A member with unlike atoms of an element gives the sort that its note names. Unless the quantity names an element, that atom can be of another element from one member to the next, as the one that binds comes first. Outside metals each face has its own zero, its vacuum level, so a change of binding energy between faces includes that of their potentials, and spectra wouldn't show it as it stands. Members can differ in their site and coverage, and their own records have the known errors."], "members": [{"member": "H2O", "note": "3d5/2 of surface Mo bonded to 10 Mo, and to O of the species", "r²SCAN": -0.01, "RPBE": -0.04, "PBEsol": -0.03}, {"member": "H2S", "note": "3d5/2 of surface Mo bonded to 10 Mo, and to S of the species", "r²SCAN": -0.17, "RPBE": -0.19, "PBEsol": -0.19}, {"member": "H2Se", "note": "3d5/2 of surface Mo bonded to 10 Mo, and to Se of the species; its sort is unchecked against measurements", "r²SCAN": -0.18, "RPBE": -0.2, "PBEsol": -0.2}], "agreement": {"margin": 0.1, "all methods": {"on_each_member's_sign": {"agree": 2, "disagree": 0, "too_close_to_tell": 1}, "on_each_pair's_order": {"agree": 2, "disagree": 0, "too_close_to_tell": 1}}, "RPBE against r²SCAN": {"on_each_member's_sign": {"agree": 2, "disagree": 0, "too_close_to_tell": 1}, "on_each_pair's_order": {"agree": 2, "disagree": 0, "too_close_to_tell": 1}, "mean_difference": -0.0233, "mean_absolute_difference_as_percent_of_the_mean_size": 19.4, "mean_absolute_difference_in_changes_between_members_as_percent_of_their_mean_size": 5.9}, "PBEsol against r²SCAN": {"on_each_member's_sign": {"agree": 2, "disagree": 0, "too_close_to_tell": 1}, "on_each_pair's_order": {"agree": 2, "disagree": 0, "too_close_to_tell": 1}, "mean_difference": -0.02, "mean_absolute_difference_as_percent_of_the_mean_size": 16.7, "mean_absolute_difference_in_changes_between_members_as_percent_of_their_mean_size": 0.0}}}]}